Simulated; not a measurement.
{"formula": "LiNbO3", "space_group": "C2/c", "property": "elastic stiffness", "method": {"name": "r²SCAN, from the stresses under strains of about 1% with the atoms relaxed, at 0 K", "program": "dft", "known_error": "In our tests of r²SCAN on semiconductors and insulators without moments, the bulk modulus was typically 6% from the measured one (167 crystals), and the shear modulus 4%, mostly too high (57)."}, "notes": ["The constants are the independent ones, in Voigt's notation, with x along a and y in the plane of a and b.", "The first three moduli are a polycrystal's, as Hill's means of Reuss's and Voigt's bounds, and they give the sound speeds and the Debye temperature. The hydrostatic bulk modulus is a single crystal's, in the limit of zero pressure. The minimum conductivity is Cahill's estimate of what vibrations alone would carry in the same solid fully disordered, at high temperature, and isn't the crystal's.", "An elastically stable crystal can still have unstable vibrations.", "The remaining notes are on the crystal's structure and ground state.", "In a wide-gap oxide of Ti, V, Nb, Ta, Mo or W, the gap in r²SCAN is typically 0 to 15% below the measured edge of absorption, by our tests."], "caution": "Some of these results are doubtful; see the notes after them.", "values": {"bulk_modulus_GPa": 77.4, "shear_modulus_GPa": 20.7, "young_modulus_GPa": 57.1, "poisson_ratio": 0.38, "elastically_stable": true, "elastic_constants_GPa": {"C11": 179, "C12": 116, "C13": 21.9, "C22": 165, "C23": 12.1, "C33": 122, "C44": 7.6, "C55": 25.7, "C66": 47.5, "C15": -18.4, "C25": -0.2, "C35": -12.8, "C46": 17.6}, "density_g_per_cm3": 4.09, "hydrostatic_bulk_modulus_GPa": 69.6, "bulk_modulus_bounds_GPa": [69.6, 85.1], "shear_modulus_bounds_GPa": [4.2, 37.3], "universal_anisotropy_index": 40, "bulk_over_shear_modulus": 3.73, "young_moduli_along_x_y_z_GPa": [85.0, 84.7, 115], "linear_compressibilities_along_x_y_z_per_TPa": [3.12, 3.29, 7.95], "longitudinal_sound_speed_km_per_s": 5.07, "transverse_sound_speed_km_per_s": 2.25, "mean_sound_speed_km_per_s": 2.54, "debye_temperature_K": 330, "minimum_lattice_thermal_conductivity_W_per_m_K": 1.0}, "measured": ["Measured on LiNbO3 (R3c): Debye temperature 503 K.", "Measured on LiNbO3 (R3c): Debye temperature 571 K (from elastic constants, niobium-rich crystal).", "Measured on LiNbO3 (R3c): Poisson's ratio 0.25.", "Measured on LiNbO3 (R3c): Young's modulus 170 GPa.", "Measured on LiNbO3 (R3c): bulk modulus 112 GPa.", "Measured on LiNbO3 (R3c): bulk modulus 115.4 GPa (single crystal, 298 K, constant E, Reuss value from measured single-crystal elastic constants).", "Measured on LiNbO3 (trigonal, R3c): density 4.64 g/cm³ (X-ray density).", "Measured on LiNbO3 (R3c): density 4.64 g/cm³ (298 K).", "Measured on LiNbO3 (R3c): density 4.65 g/cm³ (single crystal, 298 K).", "Measured on LiNbO3 (R3c): longitudinal speed of sound 7.36 km/s (thickness mode of piezoelectric plate).", "Measured on LiNbO3 (R3c): longitudinal speed of sound 6570 m/s, or 6.57 km/s.", "Measured on LiNbO3 (R3c): longitudinal speed of sound 6570 m/s.", "Measured on LiNbO3 (trigonal, R3c): shear modulus 66.86 GPa (single crystal, 298 K, Hill average of single-crystal constants, adiabatic, ultrasonic pulse).", "Measured on LiNbO3 (trigonal, R3c): shear modulus 66.2 GPa (single crystal, 293 K, Hill average of single-crystal constants, adiabatic, resonance).", "Measured on LiNbO3 (R3c): transverse speed of sound 3600 m/s (single crystal, quasi-shear wave, about 5 deg from Z axis in Y-Z plane).", "Measured on LiNbO3 (trigonal, R3c): transverse speed of sound 3.777 km/s (single crystal, 293 K, Hill average of single-crystal constants, adiabatic, resonance)."], "structure": {"cell": {"a": 5.592, "b": 8.769, "c": 9.816, "beta": 93.44}, "sites": [["Li", "4e", 0, 0.1309, 0.25], ["Li", "4e", 0, 0.7483, 0.25], ["Nb", "8f", 0.2508, 0.4268, 0.0136], ["O", "8f", 0.0616, 0.0455, 0.6172], ["O", "8f", 0.079, 0.4212, 0.6007], ["O", "8f", 0.194, 0.2493, 0.1245]], "relaxed_in": "r²SCAN", "starting_structure": "a calculated one from the Materials Project"}, "ground_state": {"method": "r²SCAN", "program": "dft", "energy_above_hull_meV_per_atom": 54, "magnetic_order": "none"}, "notes_on_the_results": {"notes": ["The crystal is so anisotropic that its polycrystal's shear modulus, and what follows from that, is only a rough guide. The stiffness against a strain in the proportions ε₄ = 1, ε₆ = −0.4 is so near zero that a small error could make the crystal unstable.", "With so soft a strain, the shear modulus, and all that follows from that, is rough.", "The remaining notes are on the crystal's structure and ground state.", "The crystal lies 54 meV per atom above another structure of this formula, a measured one (COD 2101175) in space group R3c."]}, "run_times": {"this_property": ["r²SCAN relaxation in a fixed cell for the elastic constants, 9 runs (20 atoms, 75 k-points): from 10 s (6 steps) to 29 s (7 steps) on 16 vCPUs, summing to 2.8 min."]}}